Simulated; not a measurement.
{"formula": "Rb3Fe2Se4", "space_group": "Pnma", "property": "band gap", "method": {"name": "HSE06, without phonons or spin–orbit coupling", "program": "dft", "known_error": "In our tests on 44 magnetic insulators of 3d metals, HSE06 missed the measured gap, mostly an edge of absorption, by 0.7 eV on average, and was usually too wide."}, "notes": ["HSE06 can open a false gap in a magnetic chalcogenide, pnictide or intermetallic compound of V, Cr, Fe, Co or Ni that is really a metal, or make a real gap far too wide: in one of our tests three times the measured one.", "Coordinates of k are in the reciprocal axes of the conventional cell.", "The remaining notes are on the crystal's structure and ground state.", "r²SCAN+rVV10 can choose the wrong magnetic order, or give one to a crystal that really has none."], "structure": {"cell": {"a": 7.687, "b": 11.221, "c": 12.447}, "sites": [["Rb", "4c", 0.0855, 0.25, 0.2326], ["Rb", "8d", 0.072, 0.0678, 0.8654], ["Fe", "8d", 0.0468, 0.1299, 0.5284], ["Se", "4c", 0.2948, 0.25, 0.4672], ["Se", "4c", 0.4109, 0.25, 0.8347], ["Se", "8d", 0.1503, 0.5561, 0.6074]], "relaxed_in": "r²SCAN+rVV10", "starting_structure": "a measured one from the Crystallography Open Database"}, "values": {"band_gap_eV": 2.4, "gap_type": "indirect", "valence_top_at": "Γ", "conduction_bottom_at": "zone-boundary point k = (0, 0.5, 0)", "least_direct_gap_eV": 2.45, "least_direct_gap_at": "Γ"}, "ground_state": {"method": "r²SCAN+rVV10", "program": "dft", "energy_above_hull_meV_per_atom": 0, "band_gap_eV": 1.31, "magnetic_order": "antiferromagnetic"}, "notes_on_the_results": {"notes": ["At their nearest, the two edges' k-points lie 0.28 Å⁻¹ apart."]}, "run_times": {"this_property": ["HSE06 single point with band energies (36 atoms, 4 k-points, bands at 6 k-points, spin-polarised): 2.0 min on 32 vCPUs (AMD EPYC)."]}}